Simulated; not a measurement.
{"formula": "Rb2PbUSe4", "space_group": "P2/m", "property": "band gap", "method": {"name": "HSE06, without phonons or spin–orbit coupling", "program": "dft", "known_error": "We have no test on such magnets, and in our tests on four magnetic dioxides of actinides HSE06 missed the measured gap by 0.3 eV on average."}, "notes": ["Whether the gap is direct is judged in the zone of the magnetic cell, which is twice as large as the crystal's primitive cell and folds its bands.", "Spin–orbit coupling, which is left out, splits a partly filled f shell, and may change this gap markedly.", "The remaining notes are on the crystal's structure and ground state.", "A partly filled 5f shell has several states in r²SCAN, and a calculation can end in one that is up to 0.1 eV per atom above the lowest, with another gap and another ranking of the magnetic orders.", "The ground state's moments on uranium are the spins alone, without the orbital moments that spin–orbit coupling brings. The real moments on uranium, and their order, may be quite different, or they may vanish.", "r²SCAN puts the filled 5f levels of uranium too high and the empty ones too low, so the real gap may be much wider than r²SCAN's.", "r²SCAN+rVV10 can choose the wrong magnetic order, or give one to a crystal that really has none."], "caution": "The crystal's structure or ground state is in some doubt; see the notes after the results.", "structure": {"cell": {"a": 7.579, "b": 4.347, "c": 8.188, "beta": 107.34}, "sites": [["Rb", "1a", 0, 0, 0], ["Rb", "1e", 0.5, 0.5, 0], ["Pb", "1f", 0, 0.5, 0.5], ["U", "1g", 0.5, 0, 0.5], ["Se", "2m", 0.2597, 0, 0.7024], ["Se", "2n", 0.2838, 0.5, 0.3012]], "relaxed_in": "r²SCAN+rVV10", "starting_structure": "a calculated one from the Alexandria database"}, "values": {"band_gap_eV": 2.1, "gap_type": "indirect", "least_direct_gap_eV": 2.18, "band_gap_with_spin_orbit_eV": null}, "ground_state": {"method": "r²SCAN+rVV10", "program": "dft", "energy_above_hull_meV_per_atom": 0, "band_gap_eV": 0.69, "band_gap_with_spin_orbit_eV": 0.51, "magnetic_order": "antiferromagnetic", "kind_of_order_is_decided_in_this_method": false}, "notes_on_the_results": {"notes": ["HSE06 with spin–orbit coupling isn't set up here for magnets. The change that the coupling makes in r²SCAN+rVV10 would leave a gap of 1.91 eV, but what it does to this partly filled shell there needn't hold in HSE06.", "The remaining notes are on the crystal's structure and ground state.", "The magnetic order is undecided, since the lowest states are too close to rank with confidence.", "A run with spin–orbit coupling can settle in several states, so it was started both afresh and from the saved density of a run without the coupling. The start from the density gives the values with the coupling, since it ended 14 meV per uranium atom below the fresh start, which had a gap of 0.67 eV. These starts can't rule out a still lower state. Each run that read the density was on the DFT code, and its time includes a repeat of the run that saved it."]}, "run_times": {"this_property": ["HSE06 single point with band energies (16 atoms, 18 k-points, bands at 7 k-points, spin-polarised): 12 min on 16 vCPUs (AMD EPYC).", "HSE06 single point with band energies (16 atoms, 18 k-points, bands at 7 k-points, spin-polarised): 25 min on 32 vCPUs (Intel Xeon).", "PBEsol+U single point, 3 runs (16 atoms, 6 k-points, spin-polarised): 24 s to 3.2 min each on 4 vCPUs (Intel Xeon), summing to 4.7 min.", "PBEsol+U search for the lowest filling of the orbitals (16 atoms, 6 k-points, spin-polarised, light settings): 11 min on 4 vCPUs (Intel Xeon).", "Together these used 18 vCPU-hours."]}}